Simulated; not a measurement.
{"series": "The ions of Ti(SMe)X3, in the gas", "what_changes": "the ligand X", "about": "These values are gathered from the members' own records, and the series may have further members that aren't given here. A pair of members is compared in the methods that have both. The methods disagree on it if two put it in opposite orders, each by more than any stated margin, and it's otherwise too close to tell if one is within that margin. Signs are counted likewise. A percentage is null where the mean size is within the margin. Agreement between methods doesn't show that they're right.", "quantities": [{"quantity": "the vertical ionisation energy, in eV", "methods_and_checks": ["Single points in PySCF, in a triple-zeta basis with diffuse functions (quadruple zeta for CCSD(T)), on ωB97X-D3(BJ) structures, with a shared spin–orbit shift and, unless the value is vertical, zero-point energy. A member may never have been made. The check that follows covers only the members that are marked as within it. On 24 measured vertical ionisation energies of transition metals' compounds (d⁰ and d¹⁰ halides and oxides, metallocenes and two carbonyls), ωB97M-V is off by a mean of 0.22 eV (2.3%), which passes the limit of 5% that was set beforehand, as do its trends."], "members": [{"member": "TiCl3(SMe) (X = Cl)", "ωB97M-V": 9.73, "PBE0-D3(BJ)": 9.61, "r²SCAN-D4": 9.53, "B2GP-PLYP-D3(BJ)": 9.71, "CCSD(T)": 9.81}, {"member": "Ti(NMe2)3(SMe) (X = NMe2, dimethylamido)", "ωB97M-V": 7.76, "PBE0-D3(BJ)": 7.38, "r²SCAN-D4": 7.14, "B2GP-PLYP-D3(BJ)": 7.58}, {"member": "Ti(OMe)3(SMe) (X = OMe, methoxo)", "ωB97M-V": 8.32, "PBE0-D3(BJ)": 8.17, "r²SCAN-D4": 8.05, "B2GP-PLYP-D3(BJ)": 8.2}], "agreement": {"margin": 0.05, "all methods": {"on_each_member's_sign": {"agree": 3, "disagree": 0}, "on_each_pair's_order": {"agree": 3, "disagree": 0}}, "PBE0-D3(BJ) against ωB97M-V": {"on_each_member's_sign": {"agree": 3, "disagree": 0}, "on_each_pair's_order": {"agree": 3, "disagree": 0}, "mean_difference": -0.217, "mean_absolute_difference_as_percent_of_the_mean_size": 2.5, "mean_absolute_difference_in_changes_between_members_as_percent_of_their_mean_size": 13.2}, "r²SCAN-D4 against ωB97M-V": {"on_each_member's_sign": {"agree": 3, "disagree": 0}, "on_each_pair's_order": {"agree": 3, "disagree": 0}, "mean_difference": -0.363, "mean_absolute_difference_as_percent_of_the_mean_size": 4.2, "mean_absolute_difference_in_changes_between_members_as_percent_of_their_mean_size": 21.3}, "B2GP-PLYP-D3(BJ) against ωB97M-V": {"on_each_member's_sign": {"agree": 3, "disagree": 0}, "on_each_pair's_order": {"agree": 3, "disagree": 0}, "mean_difference": -0.107, "mean_absolute_difference_as_percent_of_the_mean_size": 1.2, "mean_absolute_difference_in_changes_between_members_as_percent_of_their_mean_size": 8.1}}}, {"quantity": "the adiabatic ionisation energy, in eV", "methods_and_checks": ["Single points in PySCF, in a triple-zeta basis with diffuse functions (quadruple zeta for CCSD(T)), on ωB97X-D3(BJ) structures, with a shared spin–orbit shift and, unless the value is vertical, zero-point energy. A member may never have been made. Each ion has the lowest form that any start reached. Other isomers weren't searched for, and may lie lower. The check that follows covers only the members that are marked as within it. On 23 measured adiabatic ionisation energies of transition metals' compounds (small oxides, carbonyls, Cp compounds and three monofluorides), ωB97M-V is off by a mean of 0.22 eV (2.9%), which passes the limit of 5% that was set beforehand, as do its trends."], "members": [{"member": "TiCl3(SMe) (X = Cl)", "ωB97M-V": 9.23, "PBE0-D3(BJ)": 9.14, "r²SCAN-D4": 9.12, "B2GP-PLYP-D3(BJ)": 9.22, "CCSD(T)": 9.32}, {"member": "Ti(NMe2)3(SMe) (X = NMe2, dimethylamido)", "ωB97M-V": 7.17, "PBE0-D3(BJ)": 6.95, "r²SCAN-D4": 6.8, "B2GP-PLYP-D3(BJ)": 7.06}, {"member": "Ti(OMe)3(SMe) (X = OMe, methoxo)", "ωB97M-V": 7.78, "PBE0-D3(BJ)": 7.68, "r²SCAN-D4": 7.65, "B2GP-PLYP-D3(BJ)": 7.66}], "agreement": {"margin": 0.05, "all methods": {"on_each_member's_sign": {"agree": 3, "disagree": 0}, "on_each_pair's_order": {"agree": 3, "disagree": 0}}, "PBE0-D3(BJ) against ωB97M-V": {"on_each_member's_sign": {"agree": 3, "disagree": 0}, "on_each_pair's_order": {"agree": 3, "disagree": 0}, "mean_difference": -0.137, "mean_absolute_difference_as_percent_of_the_mean_size": 1.7, "mean_absolute_difference_in_changes_between_members_as_percent_of_their_mean_size": 6.3}, "r²SCAN-D4 against ωB97M-V": {"on_each_member's_sign": {"agree": 3, "disagree": 0}, "on_each_pair's_order": {"agree": 3, "disagree": 0}, "mean_difference": -0.203, "mean_absolute_difference_as_percent_of_the_mean_size": 2.5, "mean_absolute_difference_in_changes_between_members_as_percent_of_their_mean_size": 12.6}, "B2GP-PLYP-D3(BJ) against ωB97M-V": {"on_each_member's_sign": {"agree": 3, "disagree": 0}, "on_each_pair's_order": {"agree": 3, "disagree": 0}, "mean_difference": -0.08, "mean_absolute_difference_as_percent_of_the_mean_size": 1.0, "mean_absolute_difference_in_changes_between_members_as_percent_of_their_mean_size": 5.3}}}, {"quantity": "the adiabatic electron affinity, in eV", "methods_and_checks": ["Single points in PySCF, in a triple-zeta basis with diffuse functions (quadruple zeta for CCSD(T)), on ωB97X-D3(BJ) structures, with a shared spin–orbit shift and, unless the value is vertical, zero-point energy. A member may never have been made. Each ion has the lowest form that any start reached. Other isomers weren't searched for, and may lie lower. The check that follows covers only the members that are marked as within it. On 36 measured adiabatic electron affinities of transition metals' compounds (mostly oxides and carbonyls, with only two halides), ωB97M-V is off by a mean of 0.20 eV (9.8%), which passes the limit of 12% that was set beforehand, as do its trends."], "members": [{"member": "TiCl3(SMe) (X = Cl)", "note": "ωB97M-V is 0.38 eV from CCSD(T) for this value, so the main value is unsure. CCSD(T) is unsure, since its triples move it by 0.66 eV for this value.", "ωB97M-V": 2.86, "PBE0-D3(BJ)": 2.61, "r²SCAN-D4": 2.26, "B2GP-PLYP-D3(BJ)": 2.35, "CCSD(T)": 2.48}, {"member": "Ti(NMe2)3(SMe) (X = NMe2, dimethylamido)", "ωB97M-V": 0.91, "PBE0-D3(BJ)": 0.73, "r²SCAN-D4": 0.49, "B2GP-PLYP-D3(BJ)": 0.44}, {"member": "Ti(OMe)3(SMe) (X = OMe, methoxo)", "ωB97M-V": 1.05, "PBE0-D3(BJ)": 0.87, "r²SCAN-D4": 0.58, "B2GP-PLYP-D3(BJ)": 0.64}], "agreement": {"margin": 0.05, "all methods": {"on_each_member's_sign": {"agree": 3, "disagree": 0}, "on_each_pair's_order": {"agree": 3, "disagree": 0}}, "PBE0-D3(BJ) against ωB97M-V": {"on_each_member's_sign": {"agree": 3, "disagree": 0}, "on_each_pair's_order": {"agree": 3, "disagree": 0}, "mean_difference": -0.203, "mean_absolute_difference_as_percent_of_the_mean_size": 12.7, "mean_absolute_difference_in_changes_between_members_as_percent_of_their_mean_size": 3.6}, "r²SCAN-D4 against ωB97M-V": {"on_each_member's_sign": {"agree": 3, "disagree": 0}, "on_each_pair's_order": {"agree": 3, "disagree": 0}, "mean_difference": -0.497, "mean_absolute_difference_as_percent_of_the_mean_size": 30.9, "mean_absolute_difference_in_changes_between_members_as_percent_of_their_mean_size": 9.2}, "B2GP-PLYP-D3(BJ) against ωB97M-V": {"on_each_member's_sign": {"agree": 3, "disagree": 0}, "on_each_pair's_order": {"agree": 3, "disagree": 0}, "mean_difference": -0.463, "mean_absolute_difference_as_percent_of_the_mean_size": 28.8, "mean_absolute_difference_in_changes_between_members_as_percent_of_their_mean_size": 5.1}}}, {"quantity": "the peak of the total cross section for ionisation by electrons, in Å²", "methods_and_checks": ["The binary-encounter-Bethe (BEB) model, on PySCF's Hartree–Fock orbitals with its threshold moved to DFT's ionisation energy, or on G₀W₀'s levels from ωB97X-D3(BJ). Both have core potentials beyond Ne. On 1 measured peak cross section of a transition metal's compound, BEB on Hartree–Fock's levels is off by 0.30 Å² (2.0%), but that is too few to judge."], "members": [{"member": "TiCl3(SMe) (X = Cl)", "BEB on Hartree–Fock's levels": 17.8, "BEB on G₀W₀'s levels": 20.4}, {"member": "Ti(NMe2)3(SMe) (X = NMe2, dimethylamido)", "BEB on Hartree–Fock's levels": 33.1, "BEB on G₀W₀'s levels": 38.5}, {"member": "Ti(OMe)3(SMe) (X = OMe, methoxo)", "BEB on Hartree–Fock's levels": 22.3, "BEB on G₀W₀'s levels": 26.0}], "agreement": {"BEB on G₀W₀'s levels against BEB on Hartree–Fock's levels": {"on_each_member's_sign": {"agree": 3, "disagree": 0}, "on_each_pair's_order": {"agree": 3, "disagree": 0}, "mean_difference": 3.9, "mean_absolute_difference_as_percent_of_the_mean_size": 16.0, "mean_absolute_difference_in_changes_between_members_as_percent_of_their_mean_size": 18.3}}}, {"quantity": "the mean static electronic polarisability, in Å³", "methods_and_checks": ["ωB97M-V without its VV10 term, in PySCF, with all electrons in x2c-TZVPPall and diffuse functions. The polarisability is the electronic part alone, from the dipole in small static fields. The check that follows covers only the members that are marked as within it. On 16 measured polarisabilities (of hydrides, halides, three metallocenes and OsO4), ωB97M-V is off by a mean of 0.31 Å³ (3.6%), which passes the limit of 6% that was set beforehand, as do its trends."], "members": [{"member": "TiCl3(SMe) (X = Cl)", "ωB97M-V": 17.0}, {"member": "Ti(NMe2)3(SMe) (X = NMe2, dimethylamido)", "ωB97M-V": 27.3}, {"member": "Ti(OMe)3(SMe) (X = OMe, methoxo)", "ωB97M-V": 19.1}]}]}